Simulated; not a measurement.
{"formula": "PrCd11", "space_group": "Pm-3m", "property": "relaxed structure and formation energy", "method": {"name": "r²SCAN", "program": "our DFT code", "known_error": "On compounds of trivalent lanthanides with 4f in the core in our tests, it missed measured volumes by 1.5% and five formation enthalpies by 0.1 eV per atom on average. Its competing phases and elements may have used any of our builds. Put on one zero, their energies agreed within 0.13 meV per atom in nine of ten, but about one magnetic run in fifty ended in another state."}, "notes": ["A learned potential took the relaxation's first steps, and DFT finished it. No distortion of lower symmetry was looked for, except any that an order of spins or orbitals brings, so the crystal may be unstable against one.", "The hull is built from a list of measured and predicted phases of these elements, in the same method. Most of those were relaxed by a learned potential and then loosely by DFT, which in a few left the potential's cell as it was.", "The states at the Fermi level are averaged over about 0.1 eV.", "A label such as Cd1 counts that element's sites, in the structure's order.", "The formation energy is relative to double hcp Pr and hcp Cd.", "Pr is calculated as trivalent, with its 4f electrons held in the core, so their moment and levels are left out. Its PAW file is pslibrary's, regenerated with an added f projector that was set by agreement with VASP.", "Holding 4f in the core leaves false steps in formation energy from one lanthanide to the next. The energy above the hull mostly cancels these steps. A frozen 4f shell overstates the lanthanides' contraction."], "structure": {"cell": {"a": 9.338}, "sites": [["Pr", "3c", 0, 0.5, 0.5], ["Cd", "1a", 0, 0, 0], ["Cd", "8g", 0.3429, 0.3429, 0.3429], ["Cd", "12i", 0, 0.2337, 0.2337], ["Cd", "12j", 0.5, 0.1548, 0.1548]], "relaxed_in": "r²SCAN", "before_relaxation": {"source": "a calculated one from the Materials Project", "space_group": "Pm-3m", "cell": {"a": 9.352}, "sites": [["Pr", "3c", 0, 0.5, 0.5], ["Cd", "1a", 0, 0, 0], ["Cd", "8g", 0.3424, 0.3424, 0.3424], ["Cd", "12i", 0, 0.2336, 0.2336], ["Cd", "12j", 0.5, 0.1546, 0.1546]]}}, "values": {"formation_energy_eV_per_atom": -0.192, "energy_above_hull_meV_per_atom": 0, "band_gap_eV": 0.0, "states_at_fermi_level_per_eV_per_atom": 0.28, "unenhanced_sommerfeld_coefficient_mJ_per_K2_per_mol_of_atoms": 0.65, "density_g_per_cm3": 8.43, "volume_Å3_per_atom": 22.62, "magnetic_order_without_4f_moments": "none", "dimensions_of_bonding": 3, "is_polar": false, "nearest_neighbours_Å": {"Cd–Cd": 2.88, "Pr–Cd": 3.52}, "neighbours": {"Pr": "20 Cd (4 at 3.52, 8 at 3.53 and 8 at 3.82 Å)", "Cd1": "12 Cd at 3.09 Å [cuboctahedron]", "Cd2": "9 Cd (3 at 2.88, 3 at 2.93 and 3 at 3.51 Å) and 3 Pr at 3.82 Å", "Cd3": "11 Cd (4 at 2.97, 5 at 3.09 and 2 at 3.51 Å) and 1 Pr at 3.52 Å", "Cd4": "8 Cd (2 at 2.88, 2 at 2.89 and 4 at 2.97 Å) and 2 Pr at 3.53 Å"}, "lowest_mixture_of_other_formulas": [{"formula": "PrCd12", "space_group": "I4/mmm", "share_of_atoms": 0.774, "formation_energy_eV_per_atom": -0.154, "structure_is_from": "Alexandria"}, {"formula": "Pr2Cd17", "space_group": "P6_3/mmc", "share_of_atoms": 0.226, "formation_energy_eV_per_atom": -0.207, "structure_is_by_analogy": true}], "energy_above_that_mixture_meV_per_atom": -26}, "notes_on_the_results": {"notes": ["Learned potentials relaxed some other structures of this formula and put them higher, and DFT didn't calculate them, so one may still be lower. The nearest is in space group I4_1/amd, and is estimated to lie about 35 meV per atom higher.", "The relaxed crystal is itself among the listed phases, one from the Materials Project, and the Materials Project or the COD lists a sample in its space group.", "No lower state came from starting with parallel spins."]}, "run_times": {"relaxation_and_ground_state": ["The learned potential PET-OMat, first guess at the structure, which DFT may not use (36 atoms): 7 s on 4 vCPUs (AMD EPYC).", "Our DFT code, r²SCAN single point, 4 runs (36 atoms): from 15 s (3×3×3 k-mesh, spin-polarised) to 30 s (54 k-points, spin-polarised, light settings) on 16 vCPUs (Intel Xeon), summing to 93 s.", "Our DFT code, r²SCAN single point (36 atoms, 54 k-points, light settings): 29 s on 4 vCPUs (Intel Xeon).", "Our DFT code, r²SCAN relaxation (36 atoms, 54 k-points, 5 steps): 80 s on 16 vCPUs (Intel Xeon).", "Our DFT code, r²SCAN single point with band energies (36 atoms, 54 k-points, bands at 19 k-points): 30 s on 16 vCPUs (Intel Xeon).", "Together these used 57 vCPU-minutes."]}}